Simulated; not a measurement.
{"formula": "Ba2Se3S", "space_group": "P1", "property": "spin–orbit splittings at the band edges", "method": {"name": "r²SCAN with spin–orbit coupling", "program": "dft", "known_error": "In our tests on 11 semiconductors with no atom heavier than tellurium, r²SCAN's split-off energies were typically 5% under the measured ones (in Carrier and Wei, arXiv:cond-mat/0403409), while its gaps are usually too narrow, and its spin splittings have had only one test against measurement (Sakano et al., arXiv:1205.3005)."}, "notes": ["The bands, and so the gap, were made self-consistent with spin–orbit coupling, with no atom moved.", "Coordinates of k are in the reciprocal axes of the conventional cell.", "The remaining notes are on the crystal's structure and ground state.", "The gap in r²SCAN+rVV10 is typically 20 to 30% too narrow, by our tests."], "structure": {"cell": {"a": 4.877, "b": 5.402, "c": 8.501, "alpha": 85.95, "beta": 73.9, "gamma": 63.67}, "sites": [["Ba", "1a", 0, 0, 0], ["Ba", "1a", 0.2397, 0.4988, 0.4918], ["Se", "1a", 0.6194, 0.0321, 0.7171], ["Se", "1a", 0.6194, 0.4638, 0.7746], ["Se", "1a", 0.839, 0.5493, 0.2227], ["S", "1a", 0.3908, 0.9561, 0.2679]], "relaxed_in": "r²SCAN+rVV10", "starting_structure": "a calculated one from the Open Quantum Materials Database"}, "values": {"r²SCAN_gap_without_the_coupling_eV": 1.12, "r²SCAN_gap_with_the_coupling_eV": 1.08, "valence_top_at": "near k = (0.5, 0, 0.02)", "conduction_bottom_at": "near k = (0.42, 0.5, 0.3)", "valence_spin_splitting_meV": 1, "valence_spin_splitting_coefficient_α_eV_Å": "under 0.05", "conduction_spin_splitting_meV": 2}, "ground_state": {"method": "r²SCAN+rVV10", "program": "dft", "energy_above_hull_meV_per_atom": 24, "magnetic_order": "none"}, "notes_on_the_results": {"notes": ["Without the coupling, neither edge is a threefold level that lies clear of the other bands, so no split-off energy is given.", "Spins at the valence edge: the band's two branches lie within 1 meV of each other. Near the zone-boundary point k = (0.5, 0, 0) they have no splitting that is linear in k, or one with a coefficient under 0.05 eV Å. The fit gives about 0.025, which is too small to be resolved here.", "Spins at the conduction edge: the band's two branches lie 1.7 meV apart. The edge lies 0.171 Å⁻¹ from the zone-boundary point k = (0.5, 0.5, 0.5), where time reversal makes them meet, and 4.3 meV lower than the band there. That is more than the splitting, so the edge has been moved by something else, and no linear coefficient describes it."]}, "run_times": {"this_property": ["r²SCAN single point, 2 runs (6 atoms): 14 s (60 k-points) and 39 s (224 k-points) on 4 vCPUs (AMD EPYC).", "r²SCAN single point with band energies (6 atoms, 60 k-points, bands at 192 k-points): 17 s on 16 vCPUs (AMD EPYC).", "r²SCAN single point with band energies, 2 runs (6 atoms, 60 k-points): 16 s (bands at 15 k-points) and 19 s (bands at 52 k-points) on 4 vCPUs (AMD EPYC).", "r²SCAN+SOC single point with band energies (6 atoms, 60 k-points, with a search for the band edges over many further k-points): 64 s on 16 vCPUs (AMD EPYC).", "Together these used 27 vCPU-minutes."]}}